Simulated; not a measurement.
{"property": "formation energy and charge levels of a defect in a 2D semiconductor or insulator", "host": "monolayer ZrS₂ (1T)", "formula": "ZrS2", "defect": "Hf on a site of Zr", "symbol": "Hf_Zr", "series": ["Atoms on a site of Zr, in monolayer ZrS₂, with what is put in changing", "Monolayers with Hf on the site of a cation, with the host changing"], "method": "Plane-wave PAW DFT in our DFT code, on a free-standing monolayer that repeats only in its plane, with no symmetry and no vibrations. r²SCAN+rVV10 made 53 rough relaxations in a cell of 36 sites at one k-point, from different sites, remade bonds, random moves and net spins, and from the lowest neutral shapes among 120 relaxations in the learned potential PET-MAD and in another. r²SCAN+rVV10 relaxed the lowest few at each charge in the main cell of 108 sites at Γ, and HSE06, which has no dispersion here, relaxed the lowest few of those, and each charge's shape at the next. r²SCAN+rVV10 also tried HSE06's lowest. rev-vdW-DF2 relaxed only r²SCAN+rVV10's lowest, or failing that HSE06's. Each of these three functionals has its own lattice, which is held. Forces were brought under 0.025 eV/Å. The charges from −2 to +2 were tried. The screened hybrid is a single point on HSE06's structure. It is r²SCAN with a share of exact exchange that follows the sheet's calculated screening, from 9% at short range to 100% at long range. Spin–orbit coupling is only in the values that name it, which are single points with any moment along the normal. Each listed charge's lowest state in the main cell was tested by our DFT code's search for lower electronic states. A charged cell is corrected to a lone defect by our own form of the dielectric-slab correction (after Komsa and others, Phys. Rev. X 4, 031044), with r²SCAN+rVV10's static polarisabilities and the far atoms' potentials.", "lab_check_and_known_error": "This kind missed its lab check for levels, sites and ionisation energies, and passed it for the type of doping. The levels were measured by tunnelling in Mo and W dichalcogenides on substrates, while these sheets are free, and are themselves uncertain by 0.1 to 0.35 eV. With spin–orbit shifts added, HSE06's one-electron levels missed 21 measured depths by 0.30 eV on average (14% of the gap, against a mark of 10%), mostly by being shallower, and ordered 87% of clearly different pairs rightly. Its charge transition levels missed 12 by 0.29 eV (15%), the screened hybrid's by 0.27 (14%), and both ordered only 55% rightly. HSE06 had the measured type of doping in 24 of 26 cases, and the site, shape or spin in 10 of 14, some of them measured on thicker crystals, and two hosts' ionisation energies missed by 3% on average. Before doubtful measurements were set aside those were 25 of 29, 10 of 15 and, for three hosts, 6%. No formation energy was checked against a measurement. In r²SCAN+rVV10, and mostly in Mo and W dichalcogenides, a cell about twice as large moved formation energies and levels by 0.02 eV on average (under 1% of the mean energy or gap), though a shallow carrier's can move by 0.2. In that functional VASP repeated 49 formation energies to 0.02 eV on average (0.7% of their mean size), and 99 levels to under 0.01 eV (0.3% of the gap). In 59 cases from across this kind, a search with three times the starts found an HSE06 state that was over 0.1 eV lower (4% of a typical gap) at 10 of 195 charges, by up to 0.85 eV, though at none in a Mo or W dichalcogenide.", "definitions": "A defect counts as named while its guests stay near their sites and no other atom leaves its own by most of a bond. Other defects of the same atoms, such as swaps, weren't searched in full. Charge transition levels are thermodynamic, between the lowest shapes and spins found at each charge, and include the weakly screened energy of charging a sheet in vacuum. Of the band gaps, only the screened hybrid's and G₀W₀'s have that energy too, so a level just beyond another method's edge (a negative depth) can be inside a free sheet's gap. The screened hybrid's depths can be a few tenths of an eV too large, as its gap is mostly wider than G₀W₀'s and lacks spin–orbit coupling. A substrate or a dielectric would narrow the gap, and make donors and acceptors shallower. A carrier spreads over the cell if its mean weight on the outer half of the atoms is over 60% of that on all. A charge that is only such a carrier isn't counted, and a method that doesn't hold a charge has no value for its levels. A defect that is positive at mid-gap acts as a donor, and one that is negative as an acceptor, while a neutral one may still be a deep trap. There two charges are given where a level lies within 0.1 eV, and a neutral defect's spread carrier counts as given up. The screening length is 2π times the in-plane polarisability. One-electron levels are Kohn–Sham eigenvalues above that method's valence band, aligned by the far atoms with no charge correction. They're among the ten bands on either side of the last filled one, less those that spread over the cell. Without spin or spin–orbit coupling each holds two electrons. HSE06's solid reservoirs have r²SCAN+rVV10's cells, which are scaled to its own minimum unless they hold layers, chains or molecules. In a limit that is rich in one of the host's elements, the monolayer sets the other's, and no further compound is considered. A method in which the monolayer is unstable against its elements has no such limits. Heights count from the bent sheet, and nearest atoms are in Å from the defect's middle, with z along the normal. Moments are Hirshfeld's. A small v is a vacancy.", "notes": ["In HSE06 the level to the charge +1 lies well inside the valence band, and isn't listed.", "At the charge -1, r²SCAN+rVV10 didn't hold a further electron at the defect.", "At the charge -2, r²SCAN+rVV10 didn't hold a further electron at the defect.", "In the screened hybrid the charge +2 isn't listed as stable, since it's the lowest only at Fermi levels where the perfect sheet itself traps carriers, or within 0.05 eV of those."], "host_values": {"lattice_constants_Å": {"HSE06": [3.678], "r²SCAN+rVV10": [3.678], "rev-vdW-DF2": [3.664]}, "bonds_in_HSE06_Å": {"Zr–S": [2.56]}, "band_gap_eV": {"HSE06": 2.05, "screened hybrid": 2.86, "r²SCAN+rVV10": 1.54, "rev-vdW-DF2": 1.14, "r²SCAN+rVV10 with spin–orbit coupling": 1.49, "G₀W₀ from r²SCAN, on HSE06's structure": 2.77}, "valence_band_from_the_vacuum_eV": {"HSE06": -7.11, "screened hybrid": -7.51, "r²SCAN+rVV10": -6.8, "rev-vdW-DF2": -6.59, "r²SCAN+rVV10 with spin–orbit coupling": -6.76}, "static_screening_length_in_r²SCAN+rVV10_Å": 122.3, "carriers_trapped_by_the_perfect_sheet": {"about": "In the same cells and methods, the sheet with no defect was searched for a pair of holes or of electrons that traps itself, from joined atoms and broken bonds, and in HSE06 for a single carrier, from a few distortions. A positive depth means that they are lower trapped than in the band, and a negative one that the state is metastable. No barrier to trapping was calculated, and none of this was checked against a measurement.", "states": [{"carriers": "two holes", "structure_in_HSE06": "Of the host's atoms, these have drawn together: S–S from 3.68 to 2.08 Å. Of the host's atoms, these have drawn apart: S–Zr from 2.56 to 3.67 Å (×2). The sheet bends by 0.3 Å across the cell.", "transition": "(+2/0)", "above_the_valence_band_eV": {"HSE06": -0.04, "screened hybrid": 0.24, "r²SCAN+rVV10": -0.44}}]}, "formation_energy_eV_per_formula_unit": {"HSE06": -5.29, "r²SCAN+rVV10": -5.19, "rev-vdW-DF2": -4.7}}, "formation_energy_when_neutral_eV": {"from hcp Hf and hcp Zr": {"HSE06": -0.02, "r²SCAN+rVV10": -0.01, "rev-vdW-DF2": -0.01}, "on the two limits": "They are lower bounds, since a guest's own compounds with the host's elements may form first, which can raise them by several eV.", "Zr-rich, with Hf from hcp Hf": {"HSE06": -0.02, "r²SCAN+rVV10": -0.01, "rev-vdW-DF2": -0.01}, "S-rich, with Hf from hcp Hf": {"HSE06": -5.31, "r²SCAN+rVV10": -5.2, "rev-vdW-DF2": -4.71}}, "charge_with_the_Fermi_level_at_mid_gap": {"HSE06": "0", "screened hybrid": "0", "r²SCAN+rVV10": "0", "rev-vdW-DF2": "0"}, "charges_stable_within_the_gap": {"HSE06": [0], "screened hybrid": [0]}, "charge_transition_levels": [{"transition": "(+2/0)", "from_the_vacuum_eV": {"HSE06": -7.17, "screened hybrid": -7.27, "r²SCAN+rVV10": -7.25, "rev-vdW-DF2": -7.17, "r²SCAN+rVV10 with spin–orbit coupling": -7.25}, "above_the_valence_band_eV": {"HSE06": -0.06, "screened hybrid": 0.23, "r²SCAN+rVV10": -0.45, "rev-vdW-DF2": -0.58, "r²SCAN+rVV10 with spin–orbit coupling": -0.49}, "below_the_conduction_band_eV": {"HSE06": 2.11, "screened hybrid": 2.62, "r²SCAN+rVV10": 1.99, "rev-vdW-DF2": 1.71, "r²SCAN+rVV10 with spin–orbit coupling": 1.99}, "notes_on_the_results": {"caution": ["In HSE06 and the screened hybrid the perfect sheet's own level for trapped holes is deeper than this one or within 0.2 eV of it, so in this step the defect holds them little better, if at all."]}}], "agreement_of_the_methods": "HSE06, r²SCAN+rVV10 and rev-vdW-DF2 all put the formation energy from the elements within 0.15 eV of zero. HSE06, screened hybrid, r²SCAN+rVV10 and rev-vdW-DF2 agree on its charge at mid-gap. From the vacuum, the 4 functionals' (+2/0) levels span 0.10 eV, or 5% of HSE06's gap.", "states": [{"charge": 2, "method": "HSE06", "net_spin_μB": 0, "structure": "One Hf lies 0.30 Å along the normal from a site of Zr, with 6 S at 2.46 (×2), 2.54 and 2.58 (×3) Å and 6 Zr at 3.68 (×2), 3.82 (×2) and 3.92 (×2) Å. Of the host's atoms, these have drawn together: S–S from 3.68 to 2.09 Å. Of the host's atoms, these have drawn apart: S–Zr from 2.56 to 3.68 Å and S–Zr from 2.56 to 3.69 Å. The sheet bends by 0.2 Å across the cell.", "Bader_charges_e": ["Hf +2.24"], "one_electron_levels_in_the_gap_eV": {"HSE06": [], "r²SCAN+rVV10 with spin–orbit coupling": []}, "charge_correction_eV": 1.76, "nearest_atoms": ["Hf 0.00 0.00 0.49", "S -0.61 -1.55 -1.48", "S -1.66 0.25 -1.47", "S 1.73 1.00 -1.11", "S -0.10 2.16 1.67", "S 1.82 -1.17 1.67", "S -1.94 -1.12 1.69", "Zr 3.67 0.00 0.20", "Zr 1.83 3.18 0.20", "Zr -2.02 -3.23 0.20", "Zr -3.81 -0.13 0.21", "Zr -1.87 3.45 0.34", "Zr 2.05 -3.34 0.35"], "next_states_found": [{"higher_by_eV": {"HSE06": 0.26}, "net_spin_μB": 0, "structure": "One Hf lies 0.51 Å sideways from a site of Zr, with 6 S at 2.39 (×2) and 2.56 (×4) Å and 5 Zr at 3.40, 3.54 (×2) and 4.01 (×2) Å. Of the host's atoms, these have drawn together: S–S from 3.57 to 2.17 Å. The sheet bends by 0.2 Å across the cell."}]}, {"charge": 0, "method": "HSE06", "net_spin_μB": 0, "structure": "One Hf lies on a site of Zr, with 6 S at 2.55 Å and 6 Zr at 3.67 Å.", "Bader_charges_e": ["Hf +2.29"], "one_electron_levels_in_the_gap_eV": {"HSE06": [], "r²SCAN+rVV10 with spin–orbit coupling": []}, "nearest_atoms": ["Hf 0.00 0.00 0.00", "S 0.00 -2.11 -1.42", "S 1.83 1.06 -1.42", "S -1.83 1.06 -1.43", "S 1.82 -1.05 1.45", "S 0.00 2.12 1.43", "S -1.83 -1.05 1.44", "Zr -1.84 3.18 -0.01", "Zr 1.83 -3.18 0.02", "Zr 3.67 0.00 0.02", "Zr 1.83 3.19 0.00", "Zr -1.84 -3.18 0.01", "Zr -3.67 0.01 0.00"], "next_states_found": [{"higher_by_eV": {"HSE06": 3.45}, "net_spin_μB": 2, "structure": "One Hf lies 0.28 Å along the normal and 0.05 Å sideways from a site of Zr, with 6 S at 2.46 (×2), 2.55 (×2) and 2.58 (×2) Å and 6 Zr at 3.67 (×2), 3.83 (×2) and 3.96 (×2) Å. Of the host's atoms, these have drawn together: S–S from 3.68 to 2.09 Å. Of the host's atoms, these have drawn apart: S–Zr from 2.56 to 3.70 Å and S–Zr from 2.56 to 3.73 Å. The sheet bends by 0.2 Å across the cell."}]}], "run_times": ["r²SCAN+rVV10 single point in our DFT code (36 atoms): 11 s on 4 vCPUs (AMD EPYC).", "r²SCAN+rVV10 rough relaxations of the search, up to eight in turn, in our DFT code, 14 runs (36 atoms): 31 to 625 s each on 4 vCPUs (AMD EPYC, Intel Xeon).", "relaxations with a learned potential, and not DFT (36 atoms): 6 s on one shared H100.", "relaxations with the learned potential PET-MAD, and not DFT (36 atoms): 64 s on 16 vCPUs (AMD EPYC).", "r²SCAN+rVV10 single point in our DFT code, 4 runs (108 atoms): 29 to 146 s each on 16 vCPUs (AMD EPYC, Intel Xeon).", "r²SCAN+rVV10 relaxation in our DFT code, 6 runs (108 atoms): 58 to 259 s each on 16 vCPUs (AMD EPYC, Intel Xeon).", "HSE06 single point in our DFT code (108 atoms): 15 s on one H200.", "HSE06 relaxation in our DFT code, 5 runs (108 atoms): 11 to 32 s each on one H100.", "HSE06 search for a lower electronic state in our DFT code, 2 runs (108 atoms): 41 to 55 s each on one H100.", "r²SCAN+rVV10 search for a lower electronic state in our DFT code, 2 runs (108 atoms): 305 to 469 s each on 16 vCPUs (Intel Xeon).", "screened hybrid single point in our DFT code (108 atoms): 24 s on one H100.", "screened hybrid single point with a search for a lower electronic state in our DFT code, 2 runs (108 atoms): 38 to 41 s each on one H100.", "rev-vdW-DF2 single point in our DFT code (108 atoms): 21 s on 16 vCPUs (AMD EPYC).", "rev-vdW-DF2 relaxation with a search for a lower electronic state in our DFT code, 2 runs (108 atoms): 50 to 285 s each on 16 vCPUs (AMD EPYC, Intel Xeon).", "r²SCAN+rVV10 spin–orbit single point in our DFT code (108 atoms): 16 s on one H200.", "r²SCAN+rVV10 spin–orbit single point with a search for a lower electronic state in our DFT code, 2 runs (108 atoms): 18 to 20 s each on one H100."]}